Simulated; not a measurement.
{"formula": "CeNpAsO", "space_group": "P2_1", "property": "orbital make-up of the electronic states", "method": {"name": "r²SCAN+rVV10, with Löwdin's projections of the states", "program": "our DFT code", "known_error": "In our tests on 61 crystals, our DFT code and VASP agreed within 0.05 eV on a centre and 1 point on a share nine times in ten, but another choice of orbitals often changes a share by 10 to 60% of itself, and typically moves a centre by 0.1 eV, or by 0.3 for an early metal's d and 0.7 for a metal's p."}, "notes": ["Our DFT code projects the states on free atoms' orbitals, made orthogonal by Löwdin's method, and our own script averages over energy, so counts and shares are approximate.", "A shell's centre is the mean energy of the middle 80% of its filled states, over all its element's atoms, and its marks are the means around their 10% and 90% points. Its count includes its share of the bonds, so a formally empty shell has one too.", "What a shell has below the lowest energy that is counted, as in the 2s bands of N, O and F, is left out, so its count can be short.", "Energies are from the Fermi level, and states are counted down to −12 eV, or −17 for As 4s. A shell may have gaps between its marks, so its centre is a mean and needn't be a level. Weight in a distant band can pull a mark far out, and the centre too.", "In reality the 5f states of Np are much changed by spin–orbit coupling and by correlation, which are left out, so their figures are only a rough guide.", "Densities of states are of both spins, and are converged to about 5%, except beside narrow peaks and in dips. Those at the Fermi level are averaged over about 0.1 eV, so beside a steep edge they take in its tail.", "The rest of the states lies in shells that aren't named, such as most elements' outer s, or in no orbital, as between the atoms. Most metals' empty p shells aren't projected on, so their neighbours' counts and shares take in part of that weight.", "The d shells of Ce and Np are wide enough to take in part of the neighbours' states, so their weight in the filled states and at the Fermi level can be too high.", "These states are calculated without spin–orbit coupling, which would split Ce 4f.", "The remaining notes are on the crystal's structure and ground state.", "The crystal's relaxation began in space group Pmc2_1 with 8 atoms in the primitive cell, and didn't keep that symmetry.", "r²SCAN leaves the 4f electron of trivalent Ce at the Fermi level, which can make an insulator a metal. A partly filled 4f shell has several states in r²SCAN, and a calculation can end in one that is up to 0.1 eV per atom above the lowest.", "A partly filled 5f shell has several states in r²SCAN, and a calculation can end in one that is up to 0.1 eV per atom above the lowest, with another gap and another ranking of the magnetic orders. In our tests, r²SCAN's volumes for metals with moments on uranium, plutonium or americium ran from 6% too small to 15% too large. An order of the 5f electrons can distort a crystal far more here than it really does: in our tests it strained a cubic one by 3.5%.", "The ground state's moments on neptunium are the spins alone, without the orbital moments that spin–orbit coupling brings. The real moments on neptunium, and their order, may be quite different, and in many such metals they vanish.", "DFT can miss strong correlation in the 5f bands of neptunium, so the real states at the Fermi level may be quite different.", "r²SCAN+rVV10 can give a metal moments that are too large, or that the real one lacks, and can choose the wrong order."], "caution": "The crystal's structure or ground state is in some doubt; see the notes after the results.", "structure": {"cell": {"a": 4.064, "b": 6.104, "c": 7.974, "beta": 104.26}, "sites": [["Ce", "2a", 0.1725, 0, 0.3385], ["Np", "2a", 0.435, 0.934, 0.8873], ["As", "2a", 0.1887, 0.5001, 0.3703], ["O", "2a", 0.4174, 0.575, 0.8364]], "relaxed_in": "r²SCAN+rVV10", "starting_structure": "a calculated one from the Open Quantum Materials Database"}, "values": {"filled_shells": {"Ce 5d": {"electrons_per_atom": 1.7, "centre_eV": -3.36, "lower_mark_eV": -8.2, "upper_mark_eV": -0.7}, "Ce 4f": {"electrons_per_atom": 1.2, "centre_eV": -0.35, "lower_mark_eV": -2.2, "upper_mark_eV": -0.1}, "Np 6d": {"electrons_per_atom": 1.9, "centre_eV": -3.41, "lower_mark_eV": -7.6, "upper_mark_eV": -0.6}, "Np 5f": {"electrons_per_atom": 4.1, "centre_eV": -1.15, "lower_mark_eV": -2.6, "upper_mark_eV": -0.6}, "As 4s": {"electrons_per_atom": 1.4, "centre_eV": -10.63, "lower_mark_eV": -10.9, "upper_mark_eV": -10.1}, "As 4p": {"electrons_per_atom": 3.7, "centre_eV": -2.68, "lower_mark_eV": -3.5, "upper_mark_eV": -1.8}, "O 2p": {"electrons_per_atom": 4.6, "centre_eV": -5.59, "lower_mark_eV": -6.1, "upper_mark_eV": -4.6}}, "states_at_the_fermi_level_per_eV_per_atom": 0.67, "mean_states_per_eV_per_atom_in_ranges_from_the_fermi_level": {"−1.5 to 0 eV": 0.94, "−0.3 to 0 eV": 0.89, "0 to 0.3 eV": 0.47, "0 to 1.5 eV": 1.65}, "shares_at_the_fermi_level_percent": {"Ce 4f": 43, "Np 6d": 16, "Ce 5d": 16, "Np 5f": 14, "As 4p": 4, "O 2p": 2, "the rest": 5}, "states_at_the_fermi_level_per_eV_per_atom_of_its_element": {"Ce 5d": 0.42, "Ce 4f": 1.16, "Np 6d": 0.43, "Np 5f": 0.37, "As 4s": 0.009, "As 4p": 0.094, "O 2p": 0.042}}, "ground_state": {"method": "r²SCAN+rVV10", "program": "our DFT code", "energy_above_hull_meV_per_atom": 163, "magnetic_order": "ferromagnetic"}, "notes_on_the_results": {"notes": ["Within 1.5 eV of the Fermi level the density of states, per eV and atom and averaged over about 0.1 eV, is highest (3.54) at the upper end of that range. Within 1.5 eV of the Fermi level it is lowest (0.32) at −0.65 eV.", "The remaining notes are on the crystal's structure and ground state.", "Relaxing the crystal in its magnetic order failed or led to another order, so its structure is not its own minimum."]}, "run_times": {"this_property": ["Our DFT code, r²SCAN+rVV10 single point with density of states, with its SCF unconverged (16 atoms, 150 k-points, 891-point k-mesh for the density of states, spin-polarised): 5.6 min on 16 vCPUs (AMD EPYC).", "Our DFT code, r²SCAN+rVV10 single point with density of states (16 atoms, 150 k-points, 891-point k-mesh for the density of states, spin-polarised): 29 min on 32 vCPUs (Intel Xeon).", "Together these used 17 vCPU-hours."]}}